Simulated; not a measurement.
{"formula": "MnP2S6", "space_group": "C2/c", "property": "magnetic ordering temperature, exchange couplings and magnons", "method": {"name": "r²SCAN fit to collinear orders' energies, with a classical Monte Carlo", "program": "The DFT code and UppASD 6.0.2", "known_error": "On insulators in our tests, it came within a quarter of the measured ordering temperature for 8 of 17, and was mostly too high."}, "notes": ["These values belong to the calculated collinear order, which may well not be the real one, and another order would have others.", "The couplings are from the energies of collinear orders, with the relaxed crystal held. 16 runs were made, in cells of up to 36 atoms. The k-meshes have 12 to 24 points.", "The model leaves out anisotropy, which can hold a collinear order against a small gain.", "The Curie–Weiss temperature is much rougher than an ordering temperature, and can have the wrong sign where couplings compete.", "A coupling's neighbours are the number of such pairs that an atom of its first site has, on average.", "With the same couplings, quantum spins S would have mean-field and Curie–Weiss temperatures (S + 1)/S times as large as these classical ones.", "For Cr, Mn, Fe and Ni, r²SCAN's couplings are about 1.2 to 2.2 times too strong (judging by Alaei et al., arXiv:2504.15764). Classical spins order too low, which partly hides that in the temperature.", "The remaining notes are on the crystal's structure and ground state.", "r²SCAN can choose the wrong magnetic order, or give one to a crystal that really has none."], "caution": "Some of these results are doubtful; see the notes after them.", "values": {"neel_temperature_K": null, "mean_field_temperature_K": null, "curie_weiss_temperature_K": -67, "model_keeps_the_order": false, "magnon_bandwidth_meV": null, "mean_spins_with_what_they_induce_μB": {"Mn": 5.0}, "chief_couplings": [{"pair": "Mn–Mn", "distance_Å": 5.71, "neighbours": 2, "spins": "parallel", "J_meV": -0.23}, {"pair": "Mn–Mn", "distance_Å": 5.77, "neighbours": 2, "spins": "opposed", "J_meV": -3.81}, {"pair": "Mn–Mn", "distance_Å": 6.14, "neighbours": 2, "spins": "opposed", "J_meV": -0.1}, {"pair": "Mn–Mn", "distance_Å": 7.67, "neighbours": 2, "spins": "opposed", "J_meV": -2.18}, {"pair": "Mn–Mn", "distance_Å": 8.1, "neighbours": 2, "spins": "opposed", "J_meV": -0.27}, {"pair": "Mn–Mn", "distance_Å": 8.95, "neighbours": 4, "spins": "parallel", "J_meV": -1.02}]}, "structure": {"cell": {"a": 12.748, "b": 12.557, "c": 5.707, "beta": 116.45}, "sites": [["Mn", "4e", 0, 0.2166, 0.25], ["P", "8f", 0.2199, 0.4163, 0.6491], ["S", "8f", 0.1087, 0.0848, 0.1243], ["S", "8f", 0.1328, 0.2867, 0.6692], ["S", "8f", 0.1524, 0.4402, 0.2389]], "relaxed_in": "r²SCAN", "starting_structure": "a calculated one from the Alexandria database"}, "ground_state": {"method": "r²SCAN", "program": "dft", "energy_above_hull_meV_per_atom": 63, "magnetic_order": "antiferromagnetic"}, "notes_on_the_results": {"notes": ["They are fitted to E = −Σ J e·e over pairs of unit vectors, so a positive J favours parallel spins. There are 7 couplings, out to 9.0 Å, which take in those of longer bonds. Of the couplings, 1 is too small to tell from none, and taken as none. The fit has no separate term for one bond within that reach, at 8.12 Å, so its coupling is either missing or taken in by others. The fit misses the energies by 0.01 meV per spin, where those energies span 13 meV per spin.", "All of one atom's couplings add up to: Mn +8.23 meV. In such a sum each counts as positive where it favours this order. In the model, parallel spins lie 13 meV per spin above this order, with the structure held.", "Cooled in UppASD, the model ends in a spiral or canted state, 0.24 meV per spin below this order. That gain is 5.5% of the cooled state's energy. In that state the Mn–Mn pairs at 7.67 Å that are opposed in this order have a mean cosine of −0.45, and the Mn–Mn pairs at 8.95 Å that are parallel in this order have a mean cosine of 0.00.", "In a classical Monte Carlo (UppASD) the cooled state orders at 9.6 K, against 34 K in mean field. Since that state isn't the collinear order that was calculated, neither of its temperatures is given as a value.", "The remaining notes are on the crystal's structure and ground state.", "Another structure of this formula, one from Alexandria in space group C2, lies 13 meV per atom below the crystal.", "Without a U, the gap in r²SCAN of a compound with moments on an open d shell can be several times too narrow."]}, "run_times": {"this_property": ["r²SCAN single point, 2 runs (18 atoms, 24 k-points, spin-polarised): 22 to 28 s each on 4 vCPUs (Intel Xeon).", "r²SCAN single point, 14 runs (36 atoms, spin-polarised): from 10 s (12 k-points) to 30 s (16 k-points) on 16 vCPUs (Intel Xeon), summing to 3.6 min.", "UppASD, classical Heisenberg Monte Carlo temperature scan with the model's ground state (2 spins and 14 couplings per cell, supercells of some thousands of spins): 35 s on 16 vCPUs (AMD EPYC).", "Together these used 71 vCPU-minutes."]}}